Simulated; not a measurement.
{"formula": "Pb2O3", "space_group": "P2_1/c", "property": "relaxed structure and ground state", "method": {"name": "rVV10", "program": "VASP 6.6.1", "in_general": "The crystal is relaxed with density functional theory in VASP, a plane-wave PAW code, using rVV10, a nonlocal van der Waals functional, with spin. DFT starts from a learned potential's guess (PET-MAD or PET-OMat) where that lies near the starting structure, and from the starting structure too where the guess goes far. A few collinear magnetic orders are tried wherever a moment survives, and the relaxation keeps the starting symmetry unless such an order lowers it. All this is at 0 K, for perfectly ordered crystals, without zero-point energy, spin–orbit coupling or a Hubbard U. VASP gives the energies, forces and stresses, and our own optimiser moves the atoms and the cell, with the stress corrected for the finite cutoff.", "caveats": ["Spin–orbit coupling, which is left out, may narrow or close this gap. In our tests on 186 insulators with lead, pooled over methods from PBE and r²SCAN to hybrids and G₀W₀, it took 0.3 eV off the gap in the median, and up to 1.4."]}, "values": {"volume_Å3_per_atom": 16.25, "density_g_per_cm3": 9.45, "formation_energy_eV_per_atom": -1.118, "band_gap_eV": 0.96, "least_direct_gap_eV": 1.0, "magnetic_order": "none"}, "structure": {"cell": {"a": 7.691, "b": 5.79, "c": 7.916, "beta": 112.76}, "sites": [["Pb", "4e", 0.0924, 0.2458, 0.1174], ["Pb", "4e", 0.3879, 0.7413, 0.8619], ["O", "4e", 0.0763, 0.0609, 0.363], ["O", "4e", 0.1913, 0.5945, 0.5492], ["O", "4e", 0.3739, 0.1282, 0.7723]], "relaxed_in": "rVV10", "starting_structure": "a calculated one from the Materials Project", "before_relaxation": {"space_group": "P2_1/c", "cell": {"a": 7.601, "b": 5.681, "c": 7.851, "beta": 112.93}, "sites": [["Pb", "4e", 0.0886, 0.2456, 0.1171], ["Pb", "4e", 0.3877, 0.7417, 0.8539], ["O", "4e", 0.0663, 0.0675, 0.3596], ["O", "4e", 0.1906, 0.5912, 0.5504], ["O", "4e", 0.3687, 0.1269, 0.7651]]}}, "notes_on_the_results": {"notes": ["Relaxed Pb₂O₃: space group P2_1/c, 20 atoms in the primitive cell, 16.25 Å³ per atom, 9.45 g/cm³", "Neighbours: Pb1 has 6 O at 2.16 to 2.28 Å [PbO₆ octahedron, angles 80 to 99°]. Pb2 has 6 O at 2.34 to 2.97 Å [2 more O at 3.51 to 3.61 Å]. O1 has 4 Pb (3 at 2.26 to 2.28 and 1 at 2.97 Å). O2 has 4 Pb at 2.24 to 2.67 Å. O3 has 4 Pb (3 at 2.16 to 2.53 and 1 at 2.86 Å). The shortest Pb–Pb distance is 3.40 Å.", "Formation energy: −1.118 eV per atom, from fcc Pb (space group Fm-3m) and O₂ molecules.", "Magnetism: no moments survive from a start with parallel spins.", "Band gap (rVV10): 0.96 eV, indirect, from a point near k = (0.29, 0, −0.09) to a point near k = (0.24, 0, −0.37). At their nearest, the two edges' k-points lie 0.26 Å⁻¹ apart. The least direct gap is 1.00 eV, at a point near k = (0.42, 0, −0.09). Spin–orbit coupling, which is left out, may narrow or close this gap. In our tests on 186 insulators with lead, pooled over methods from PBE and r²SCAN to hybrids and G₀W₀, it took 0.3 eV off the gap in the median, and up to 1.4. Here k is in the reciprocal axes of the conventional cell."]}, "run_times": {"this_calculation": ["VASP, rVV10 single point, 2 runs (20 atoms): 2.3 min (24 k-points, spin-polarised, light settings) and 2.6 min (64 k-points) on 32 vCPUs (AMD EPYC).", "The learned potential PET-OMat, finite-difference Hessian to precondition DFT's relaxation (20 atoms): 12 s on 4 vCPUs (Intel Xeon).", "VASP, rVV10 relaxation (20 atoms, 24 k-points, 5 steps): 6.6 min on 32 vCPUs (AMD EPYC).", "VASP, rVV10 single point with band energies (20 atoms, 64 k-points, bands at 226 k-points): 11 min on 32 vCPUs (AMD EPYC).", "Together these used 12 vCPU-hours."]}}